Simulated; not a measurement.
{"material": "amorphous Sb₁₈Ge₁₇Te₆₅", "nominal_atomic_percent": {"Ge": 17.0, "Sb": 18.0, "Te": 65.0}, "how_its_cells_were_made": "A learned potential (a NEP) cooled 6 melts of about 100 atoms (starting temperature 1200 K) at 0.7 to 6.3 K/ps, under 0.3 GPa, and another, PET-MAD, annealed them. VASP, in r²SCAN+rVV10 without spin, then relaxed each glass's atoms and volume at 0 K. The melts were cooled under a load, which was chosen to bring six trial glasses near their measured densities. So fast a quench leaves more disorder than a real glass has, and the composition may really crystallise or unmix.", "cell": "Number 4 of 6. One cell's values scatter about the glass's.", "atoms_in_the_cell": {"Ge": 17, "Sb": 18, "Te": 65}, "structure": {"method": "A learned potential's quench, last relaxed in r²SCAN+rVV10 by our DFT code.", "cubic_cell_side_angstrom": 15.067, "positions_angstrom": {"Ge": [[12.37, 7.5, 10.84], [14.04, 9.84, 7.68], [13.72, 12.92, 13.35], [1.78, 8.56, 5.0], [12.94, 7.36, 4.91], [6.4, 4.91, 8.98], [13.25, 13.93, 3.76], [2.66, 13.63, 0.7], [4.93, 5.35, 12.47], [10.88, 11.82, 7.31], [1.95, 11.56, 12.74], [10.89, 10.53, 3.39], [14.12, 0.31, 13.74], [13.56, 5.69, 12.08], [13.11, 6.31, 14.65], [3.12, 5.61, 6.75], [0.9, 8.59, 10.68]], "Sb": [[3.57, 0.29, 6.53], [0.55, 5.01, 3.18], [3.68, 6.95, 1.27], [5.73, 8.39, 7.32], [9.31, 7.87, 0.64], [9.05, 3.68, 5.66], [6.17, 12.84, 2.89], [8.97, 10.76, 10.61], [1.81, 3.67, 14.58], [9.69, 12.02, 14.83], [12.87, 4.07, 8.06], [1.82, 0.62, 4.17], [9.8, 9.34, 7.6], [2.55, 0.31, 10.7], [6.51, 12.44, 7.49], [10.83, 4.64, 2.24], [6.91, 3.29, 2.55], [10.3, 0.78, 12.44]], "Te": [[11.18, 13.09, 12.31], [8.25, 5.76, 3.08], [1.31, 14.93, 8.19], [0.42, 10.54, 14.67], [10.57, 4.75, 9.44], [0.48, 13.22, 4.77], [14.15, 9.91, 5.07], [14.98, 2.44, 5.34], [4.36, 14.92, 2.2], [0.7, 6.43, 6.35], [1.49, 9.7, 8.42], [3.01, 3.9, 2.17], [12.46, 7.7, 8.21], [11.12, 9.2, 13.86], [5.15, 14.04, 10.1], [10.41, 8.34, 4.93], [4.61, 9.74, 0.62], [10.54, 5.23, 14.47], [8.57, 14.4, 1.01], [12.82, 3.32, 11.06], [3.1, 9.4, 11.88], [0.18, 2.06, 12.13], [9.88, 7.85, 11.7], [4.27, 10.99, 4.2], [3.31, 3.02, 10.29], [12.53, 0.03, 9.85], [3.87, 13.15, 13.53], [11.74, 4.63, 5.38], [6.17, 5.69, 14.84], [12.94, 1.42, 3.6], [9.28, 1.95, 3.37], [13.13, 12.2, 8.52], [7.56, 10.26, 5.88], [0.76, 0.42, 0.75], [11.9, 1.34, 14.72], [7.55, 11.51, 13.01], [7.38, 4.67, 11.35], [6.37, 2.42, 7.89], [4.45, 6.93, 4.92], [7.87, 6.54, 7.51], [13.75, 9.66, 11.55], [0.67, 5.98, 10.61], [12.55, 13.23, 1.31], [8.56, 10.39, 2.1], [5.47, 3.09, 4.91], [2.16, 6.46, 13.98], [2.42, 3.09, 7.31], [13.97, 4.06, 0.96], [9.16, 13.26, 8.7], [10.87, 12.9, 4.8], [4.24, 2.77, 13.11], [6.85, 8.37, 14.07], [0.33, 12.87, 11.17], [3.48, 12.25, 6.53], [1.02, 7.79, 2.46], [6.35, 10.09, 9.84], [12.05, 7.34, 2.29], [12.99, 10.49, 1.62], [6.82, 1.13, 10.48], [9.41, 1.61, 7.61], [12.23, 1.22, 7.41], [7.76, 0.58, 13.75], [4.14, 6.36, 9.13], [2.16, 11.16, 1.77], [7.02, 14.25, 5.15]]}}, "density": {"method": "The volume that VASP's r²SCAN+rVV10 gave after the learned potential's quench.", "known_error": "It was about 4% under the measured density in 32 chalcogenide glasses and films.", "g_per_cm3": 5.69}, "thermal_conductivity": {"method": "Calculated by the harmonic theory of Allen and Feldman, in r²SCAN+rVV10 without spin, by our plane-wave PAW DFT code. That relaxed the cell's atoms again at its volume, to 0.003 eV/Å, and found its force constants by perturbation theory, at 300 eV and Γ. They were interpolated to 4×4×4 wavevectors. The long-ranged forces of the Born charges are left out in this cell, where the filled and empty levels at that k-point, which may be a defect's, lie within 0.5 eV, and the levels there are smeared by 0.05 eV. A mode's diffusivity sums its couplings to the others by the heat flux, and we gave that sum's delta function a Gaussian's standard deviation of 0.27 meV, which is four spacings of the lower half of the modes. The modes have Bose–Einstein statistics, and the structure is frozen at every temperature. Anharmonicity, the long free paths of sound waves, any electrons' heat and a film's interfaces are left out.", "known_error": "It usually reads low, and it failed its check on changes. For about 35 chalcogenide glasses and films at room temperature, it gave a median of about 0.75 of the measured value, and 0.6 to 1.15 for eight in ten. Most bulk selenides read about 0.7, as did Ge₂Sb₂Te₅, the best-measured film, while one laboratory's films and two Te-rich glasses mostly read high. It followed the changes among bulk Ge–Ga–Se glasses, but among like tellurides it did worse than assuming none. Other temperatures are unchecked, and many such glasses soften or crystallise below 600 K.", "cautions": ["Some of these results are doubtful; see the notes after them."], "at_300_k_w_per_m_k": 0.155, "along_x_y_and_z_at_300_k_w_per_m_k": [0.15, 0.143, 0.171], "by_temperature_w_per_m_k": {"100 K": 0.146, "150 K": 0.151, "200 K": 0.153, "250 K": 0.154, "300 K": 0.155, "400 K": 0.155, "500 K": 0.156, "600 K": 0.156}, "notes_on_the_results": {"cautions": ["In this cell, some interpolated modes away from Γ are imaginary, and are left out."]}}, "notes_on_the_results": {"remarks": ["3 of the 6 melts showed Bragg peaks at first, and ended amorphous only when cooled again, faster."]}, "run_times": ["r²SCAN+rVV10 relaxation, perturbation theory and Allen–Feldman sums in our DFT code (100 atoms): 2,691 s on 16 vCPUs (AMD EPYC)."]}